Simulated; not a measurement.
{"formula": "C2H6N8O3Pb", "space_group": "P2_1/c", "property": "orbital make-up of the electronic states", "method": {"name": "r²SCAN+rVV10, with Löwdin's projections of the states", "program": "our DFT code", "known_error": "In our tests on 61 crystals, our DFT code and VASP agreed within 0.05 eV on a centre and 1 point on a share nine times in ten, but another choice of orbitals often changes a share by 10 to 60% of itself, and typically moves a centre by 0.1 eV, or by 0.3 for an early metal's d and 0.7 for a metal's p."}, "notes": ["Our DFT code projects the states on free atoms' orbitals, made orthogonal by Löwdin's method, and our own script averages over energy, so counts and shares are approximate.", "A shell's centre is the mean energy of the middle 80% of its filled states, over all its element's atoms, and its marks are the means around their 10% and 90% points. Its count includes its share of the bonds, so a formally empty shell has one too.", "Energies are from the valence-band top, and states are counted down to −12 eV, or −17 for Pb 6s. A shell may have gaps between its marks, so its centre is a mean and needn't be a level. Weight in a distant band can pull a mark far out, and the centre too.", "The shares of the highest filled and the lowest empty state are means over any states that are degenerate with them. Those within 0.3 eV can differ, since a flatter band nearby can outweigh that state.", "The rest of the states lies in shells that aren't named, such as most elements' outer s, or in no orbital, as between the atoms.", "These states are calculated without spin–orbit coupling, which would split Pb 6p.", "The remaining notes are on the crystal's structure and ground state.", "The gap in r²SCAN+rVV10 is typically 20 to 30% too narrow, by our tests.", "With spin–orbit coupling a gap in r²SCAN+rVV10 is usually too narrow, so it needn't be nearer the real one than the gap without."], "caution": "Some of these results are doubtful; see the notes after them.", "structure": {"cell": {"a": 6.539, "b": 13.658, "c": 10.235, "beta": 115.26}, "sites": [["Pb", "4e", 0.1385, 0.1987, 0.0707], ["C", "4e", 0.244, 0.06, 0.532], ["C", "4e", 0.2543, 0.062, 0.6753], ["O", "4e", 0.2242, 0.5923, 0.592], ["O", "4e", 0.252, 0.718, 0.9887], ["O", "4e", 0.4232, 0.7051, 0.3012], ["N", "4e", 0.2134, 0.1137, 0.3305], ["N", "4e", 0.2175, 0.1424, 0.4558], ["N", "4e", 0.2223, 0.1454, 0.7322], ["N", "4e", 0.2351, 0.0184, 0.3308], ["N", "4e", 0.2349, 0.1205, 0.8607], ["N", "4e", 0.254, 0.5179, 0.9564], ["N", "4e", 0.2723, 0.0264, 0.8806], ["N", "4e", 0.2863, 0.5129, 0.2655], ["H", "4e", 0.2272, 0.5534, 0.6734], ["H", "4e", 0.2578, 0.5475, 0.5287], ["H", "4e", 0.2579, 0.6454, 0.984], ["H", "4e", 0.3344, 0.736, 0.0902], ["H", "4e", 0.3671, 0.7344, 0.3673], ["H", "4e", 0.3662, 0.6366, 0.2856]], "relaxed_in": "r²SCAN+rVV10", "starting_structure": "a measured one from the Crystallography Open Database"}, "values": {"filled_shells": {"Pb 6s": {"electrons_per_atom": 1.9, "centre_eV": -4.78, "lower_mark_eV": -7.4, "upper_mark_eV": -0.1}, "Pb 6p": {"electrons_per_atom": 1.0, "centre_eV": -3.1, "lower_mark_eV": -5.7, "upper_mark_eV": -1.7}, "C 2p": {"electrons_per_atom": 2.4, "centre_eV": -6.01, "lower_mark_eV": -11.3, "upper_mark_eV": -0.9}, "O 2p": {"electrons_per_atom": 5.0, "centre_eV": -3.62, "lower_mark_eV": -7.3, "upper_mark_eV": -1.0}, "N 2p": {"electrons_per_atom": 3.3, "centre_eV": -3.89, "lower_mark_eV": -9.9, "upper_mark_eV": -0.9}, "H 1s": {"electrons_per_atom": 0.4, "centre_eV": -6.65, "lower_mark_eV": -7.7, "upper_mark_eV": -3.7}}, "shares_within_0.3_eV_of_the_valence_band_top_percent": {"N 2p": 40, "O 2p": 26, "Pb 6s": 18, "C 2p": 7, "Pb 6p": 1, "the rest": 8}, "shares_within_0.3_eV_of_the_conduction_band_bottom_percent": {"N 2p": 60, "C 2p": 25, "Pb 6p": 8, "O 2p": 1, "H 1s": 1, "the rest": 4}, "shares_of_the_highest_filled_state_percent": {"N 2p": 37, "O 2p": 28, "Pb 6s": 20, "C 2p": 5, "Pb 6p": 1, "the rest": 10}, "shares_of_the_lowest_empty_state_percent": {"N 2p": 55, "C 2p": 24, "Pb 6p": 13, "O 2p": 2, "H 1s": 1, "the rest": 5}}, "ground_state": {"method": "r²SCAN+rVV10", "program": "our DFT code", "energy_above_hull_meV_per_atom": 206, "magnetic_order": "none"}, "notes_on_the_results": {"notes": ["What a shell has below the lowest energy that is counted, as in the 2s bands of N, O and F, is left out, so its count can be short. That limit may run through a band here, so the marks and centres of C 2p may depend on it.", "The remaining notes are on the crystal's structure and ground state.", "Its volume ends 6% smaller than in the measured structure from which it began. The calculation leaves out thermal and zero-point expansion.", "The ground state's band edges weren't searched for again with spin–orbit coupling, so its gap with that may be too wide."]}, "run_times": {"this_property": ["Our DFT code, r²SCAN+rVV10 single point with density of states (80 atoms, 36 k-points, 216-point k-mesh for the density of states): 3.3 min on 16 vCPUs (AMD EPYC)."]}}